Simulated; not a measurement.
{"formula": "Al5As2PSe3", "space_group": "Pmm2", "property": "electric field gradients and quadrupole couplings", "method": {"name": "r²SCAN", "program": "dft", "known_error": "In our tests on 74 crystals, 83 quadrupole couplings of various elements lay typically 10% from the measured ones, and within 25% four times in five, though small ones can be far off."}, "notes": ["The gradients are for atoms at rest. Vzz is the tensor's principal value of largest size. A coupling is the size of eQVzz/h, for the isotope's tabulated quadrupole moment Q (Stone, IAEA, INDC(NDS)-0833, 2021). A site's number counts its element's sites in the structure's order.", "The remaining notes are on the crystal's structure and ground state.", "The gap in r²SCAN is typically 20 to 30% too narrow, by our tests."], "caution": "Some of these results are doubtful; see the notes after them.", "structure": {"cell": {"a": 3.923, "b": 11.793, "c": 5.609}, "sites": [["Al", "1a", 0, 0, 0], ["Al", "2g", 0, 0.3412, 0.0043], ["Al", "2h", 0.5, 0.1637, 0.5115], ["As", "2g", 0, 0.1695, 0.2539], ["P", "1c", 0.5, 0, 0.7572], ["Se", "1b", 0, 0.5, 0.2478], ["Se", "2h", 0.5, 0.3379, 0.7401]], "relaxed_in": "r²SCAN", "starting_structure": "a calculated one, made by putting other elements into a structure from the Materials Project or the Crystallography Open Database and relaxing it with the learned potential PET-OMat"}, "values": {"sites": {"Al1": {"Vzz_1e21_V_per_m2": -0.135, "asymmetry": 0.39, "isotope": "27Al", "quadrupole_coupling_size_MHz": 0.477, "highest_NQR_line_MHz": 0.139}, "Al2": {"Vzz_1e21_V_per_m2": -1.94, "asymmetry": 0.24, "isotope": "27Al", "quadrupole_coupling_size_MHz": 6.88, "highest_NQR_line_MHz": 2.04}, "Al3": {"Vzz_1e21_V_per_m2": 1.03, "asymmetry": 0.46, "isotope": "27Al", "quadrupole_coupling_size_MHz": 3.65, "highest_NQR_line_MHz": 1.05}, "As": {"Vzz_1e21_V_per_m2": 1.36, "asymmetry": 0.82, "Vzz_axis": "at 54° to its shortest bond (to Al)", "isotope": "75As", "quadrupole_coupling_size_MHz": 10.2, "highest_NQR_line_MHz": 5.64}, "P": {"Vzz_1e21_V_per_m2": 0.23, "asymmetry": 0.18}, "Se1": {"Vzz_1e21_V_per_m2": -23.2, "asymmetry": 0.53}, "Se2": {"Vzz_1e21_V_per_m2": -16.0, "asymmetry": 0.11}}}, "ground_state": {"method": "r²SCAN", "program": "dft", "energy_above_hull_meV_per_atom": 6, "magnetic_order": "none"}, "notes_on_the_results": {"notes": ["By Löwdin's projections, As's p orbital along the axis of Vzz holds 1.30 electrons, and the two across it 1.32 each on average. These counts move charge from anions to cations, so they compare only between sites with like neighbours, and to about 0.03 electron. In our tests an imbalance of under 0.2 electron followed the gradient poorly.", "Where the asymmetry is near 1, Vzz's sign and axis say little."]}, "run_times": {"this_property": ["r²SCAN single point with electric field gradients (11 atoms, 140 k-points): 16 s on 4 vCPUs (AMD EPYC).", "r²SCAN single point (11 atoms, 140 k-points): 30 s on 4 vCPUs (AMD EPYC).", "Together these used 3.1 vCPU-minutes."]}}